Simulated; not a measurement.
{"formula": "MgFeV(P2O7)2", "space_group": "P1", "property": "relaxed structure and formation energy", "method": {"name": "r²SCAN+U (U = 2.5 eV on Fe and 1 eV on V)", "program": "dft", "known_error": "On oxides and halides with a U in our tests, it missed measured formation enthalpies by 0.03 eV per atom and volumes by 1% on average. Its competing phases and elements may have used any of our builds. Put on one zero, their energies agreed within 0.13 meV per atom in nine of ten, but about one magnetic run in fifty ended in another state."}, "notes": ["A learned potential took the relaxation's first steps, and DFT finished it. No distortion of lower symmetry was looked for, except any that an order of spins or orbitals brings, so the crystal may be unstable against one.", "The hull is built from a list of measured and predicted phases of these elements, in the same method. Most of those were relaxed by a learned potential and then loosely by DFT, which in a few left the potential's cell as it was.", "The energies of the metals with a U, and of O₂, F₂ and Cl₂, each have a shift that is fitted to measured formation enthalpies.", "A label such as P1 counts that element's sites, in the structure's order.", "The formation energy is relative to hcp Mg, Fe's fitted energy, V's fitted energy, black P (measured enthalpies usually start from red P or else from white P, which lies higher) and O₂'s fitted energy.", "In our tests on oxides, the gap in r²SCAN with a U missed measured ones by 0.5 eV on average, and was about as often too wide as too narrow.", "r²SCAN+U can choose the wrong magnetic order, or give one to a crystal that really has none."], "caution": "Some of these results are doubtful; see the notes after them.", "values": {"formation_energy_eV_per_atom": -2.487, "energy_above_hull_meV_per_atom": 30, "band_gap_eV": 1.2, "gap_is_direct": false, "least_direct_gap_eV": 1.22, "density_g_per_cm3": 3.09, "volume_Å3_per_atom": 12.28, "magnetic_order": "ferrimagnetic", "kind_of_order_is_decided_in_this_method": false, "net_moment_μB_per_formula_unit": 3.0, "dimensions_of_bonding": 3, "is_polar": true, "nearest_neighbours_Å": {"P–O": 1.49, "Fe–O": 1.9, "V–O": 1.96, "Mg–O": 1.98}, "neighbours": {"Mg": "6 O at 1.98 to 2.30 Å", "Fe": "5 O at 1.90 to 2.09 Å [FeO₅ square pyramid]", "V": "6 O at 1.96 to 2.08 Å [VO₆ octahedron, angles 75 to 99°]", "P1, P2, P3 and P4": "4 O at 1.49 to 1.65 Å", "O1, O2, O9 and O11": "1 P at 1.49 to 1.51 Å and 1 V at 1.96 to 2.02 Å (P–O–V 135 to 138°)", "O3, O8 and O10": "1 P at 1.51 to 1.52 Å and 1 Fe at 1.90 to 1.93 Å (P–O–Fe 138 to 147°)", "O4 and O13": "1 P at 1.52 to 1.53 Å, 1 V at 2.04 to 2.08 Å and 1 Mg at 2.07 to 2.08 Å", "O5": "2 P at 1.63 and 1.65 Å (127° apart) and 1 Mg at 2.30 Å", "O6": "1 P at 1.49 Å and 1 Mg at 1.98 Å", "O7": "2 P at 1.59 Å (134° apart)", "O12 and O14": "1 P at 1.55 Å, 1 Fe at 2.01 to 2.09 Å and 1 Mg at 2.17 to 2.28 Å"}, "shortest_distances_of_other_pairs_Å": {"Mg–V": 3.28, "Mg–Fe": 3.7}, "lowest_mixture_of_other_formulas": [{"formula": "MgP2O6", "space_group": "C2/c", "share_of_atoms": 0.429, "formation_energy_eV_per_atom": -2.693}, {"formula": "VPO4", "space_group": "Cmcm", "share_of_atoms": 0.286, "formation_energy_eV_per_atom": -2.574, "structure_is_from": "the Materials Project"}, {"formula": "FePO4", "space_group": "P-1", "share_of_atoms": 0.286, "formation_energy_eV_per_atom": -2.197, "structure_is_from": "the Materials Project"}], "energy_above_that_mixture_meV_per_atom": 30}, "structure": {"cell": {"a": 4.916, "b": 6.769, "c": 8.079, "alpha": 93.91, "beta": 92.62, "gamma": 105.58}, "sites": [["Mg", "1a", -0.0154, 0.0006, 0.0021], ["Fe", "1a", 0.7456, 0.4897, 0.167], ["V", "1a", 0.8001, 0.0647, 0.6184], ["P", "1a", 0.1629, 0.2612, 0.3144], ["P", "1a", 0.2011, 0.8564, 0.4038], ["P", "1a", 0.411, 0.3142, 0.8084], ["P", "1a", 0.4507, 0.7447, 0.9122], ["O", "1a", 0.0217, 0.2739, 0.4727], ["O", "1a", 0.0386, 0.8854, 0.5531], ["O", "1a", 0.0689, 0.6561, 0.2994], ["O", "1a", 0.1046, 0.1817, 0.807], ["O", "1a", 0.1708, 0.0246, 0.2708], ["O", "1a", 0.1747, 0.7821, 0.9522], ["O", "1a", 0.3929, 0.5426, 0.7886], ["O", "1a", 0.4648, 0.3964, 0.3187], ["O", "1a", 0.5146, 0.8975, 0.4448], ["O", "1a", 0.5466, 0.3085, 0.9801], ["O", "1a", 0.5737, 0.259, 0.6681], ["O", "1a", 0.6369, 0.7233, 0.0668], ["O", "1a", 0.645, 0.9147, 0.825], ["O", "1a", 0.9812, 0.2751, 0.1564]], "relaxed_in": "r²SCAN+U (U = 2.5 eV on Fe and 1 eV on V)", "before_relaxation": {"source": "a calculated one from the Alexandria database", "space_group": "P1", "cell": {"a": 5.007, "b": 6.858, "c": 8.211, "alpha": 93.74, "beta": 92.89, "gamma": 105.95}, "sites": [["Mg", "1a", 0, 0, 0], ["Fe", "1a", 0.7461, 0.4863, 0.1678], ["V", "1a", 0.8004, 0.0665, 0.6179], ["P", "1a", 0.1614, 0.2605, 0.313], ["P", "1a", 0.1934, 0.8566, 0.4036], ["P", "1a", 0.4165, 0.3161, 0.8101], ["P", "1a", 0.4642, 0.7456, 0.9132], ["O", "1a", 0.0226, 0.2737, 0.47], ["O", "1a", 0.0272, 0.8828, 0.549], ["O", "1a", 0.0657, 0.6566, 0.2996], ["O", "1a", 0.1126, 0.1818, 0.8049], ["O", "1a", 0.1663, 0.0241, 0.2697], ["O", "1a", 0.195, 0.787, 0.954], ["O", "1a", 0.3971, 0.5434, 0.7908], ["O", "1a", 0.4617, 0.3946, 0.3168], ["O", "1a", 0.5032, 0.8999, 0.4482], ["O", "1a", 0.5447, 0.3079, 0.982], ["O", "1a", 0.5822, 0.2649, 0.6729], ["O", "1a", 0.651, 0.7218, 0.065], ["O", "1a", 0.6594, 0.9134, 0.8256], ["O", "1a", 0.9802, 0.2746, 0.1562]]}}, "notes_on_the_results": {"notes": ["Through its 6 O, Mg shares edges with 1 V and 2 P, and corners with 2 Fe and 3 P. Through its 5 O, Fe shares corners with 2 Mg and 5 P. Through its 6 O, V shares an edge with 1 Mg, and corners with 6 P. Through its 4 O, P1 shares an edge with 1 Mg, and corners with 2 Fe, 1 V and 1 P (P–O–P 127°). Through their 4 O, P2 and P3 each share corners with 1 Mg, 1 Fe, 2 V and 1 P (P–O–P 127 to 134°). Through its 4 O, P4 shares an edge with 1 Mg, and corners with 1 Mg, 1 Fe, 1 V and 1 P (P–O–P 134°).", "The FePO₄ in the mixture lies 17 meV per atom below a measured form, which is in space group P3_121 (COD 1518115).", "No other structure of this formula was found to lie lower.", "The magnetic order is undecided, since the lowest states are too close to rank with confidence.", "Occupations of the d shells' natural orbitals, out of 1 for each spin, with U = 2.5 eV on Fe and 1 eV on V: Fe, majority 1.00, 0.99 × 4 and minority 0.23, 0.19, 0.12, 0.11, 0.08; V, majority 0.99 × 2, 0.24, 0.19, 0.13 and minority 0.20, 0.18, 0.09, 0.06 × 2.", "The electrons with a U may settle in several states, and this is the lowest that a search found in this cell.", "The band gap is indirect, from the zone-boundary point k = (0.5, 0, −0.5) to Γ. Both edges of the gap belong to the minority spin. The least direct gap within one spin lies at Γ. Here k is in the reciprocal axes of the conventional cell."]}, "run_times": {"relaxation_and_ground_state": ["The learned potential PET-OMat, first guess at the structure, which DFT may not use (21 atoms): 15 s on 4 vCPUs (AMD EPYC).", "r²SCAN+U single point, 26 runs: from 13 s (21 atoms, 40 k-points, spin-polarised) to 2.4 min (42 atoms, 96 k-points, spin-polarised) on 16 vCPUs (AMD EPYC), summing to 13 min.", "r²SCAN+U single point, 3 runs (21 atoms, light settings): from 23 s (24 k-points, spin-polarised) to 25 s (40 k-points) on 4 vCPUs (AMD EPYC), summing to 72 s.", "r²SCAN+U search for the lowest filling of the orbitals, 2 runs (21 atoms, 12 k-points, spin-polarised, light settings): 27 s to 1.7 min each on 4 vCPUs (AMD EPYC).", "r²SCAN+U relaxation, 3 runs (21 atoms): from 32 s (160 k-points, 2 steps) to 49 s (40 k-points, spin-polarised, 8 steps) on 16 vCPUs (AMD EPYC), summing to 2.0 min.", "r²SCAN+U single point with band energies, 2 runs (21 atoms, 160 k-points, spin-polarised): 47 s (bands at 76 k-points) and 92 s (bands at 156 k-points) on 16 vCPUs (AMD EPYC).", "Together these used 4.9 vCPU-hours."]}}